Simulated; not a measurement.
{"formula": "Sr2MnTiO5", "space_group": "Ima2", "property": "band gap and magnetic moments under pressure", "method": {"name": "r²SCAN+U (U = 1.7 eV on Mn and 1.4 eV on Ti), from cells of slightly less and more volume with the shape and atoms relaxed, at 0 K", "program": "dft", "known_error": "In our tests of r²SCAN on nine mostly stiff crystals without moments, the gap's dE/d ln V was on average 1.0 eV from the measured one and its dE/dP 7 meV per GPa, though a soft crystal's error per GPa can be many times that, and those tests say nothing of a magnet's slopes."}, "notes": ["The remaining notes are on the crystal's structure and ground state.", "In our tests on oxides of divalent Mn or Ni, the gap in r²SCAN with a U was mostly too narrow, by up to 1.8 eV.", "r²SCAN+U can choose the wrong magnetic order, or give one to a crystal that really has none."], "caution": "Some of these results are doubtful; see the notes after them.", "values": {"gap_slope_with_pressure_meV_per_GPa": null, "gap_slope_with_log_volume_eV": null, "least_direct_gap_slope_with_log_volume_eV": null, "log_moment_slope_with_log_volume": 0.07, "hydrostatic_bulk_modulus_GPa": 120}, "structure": {"cell": {"a": 15.899, "b": 5.599, "c": 5.548}, "sites": [["Sr", "8c", 0.113, 0.0101, 0], ["Mn", "4b", 0.25, 0.5572, 0.028], ["Ti", "4a", 0, 0, 0.4986], ["O", "4b", 0.25, 0.6088, 0.3879], ["O", "8c", 0.0069, 0.7464, 0.2439], ["O", "8c", 0.1241, 0.0329, 0.4828]], "relaxed_in": "r²SCAN+U (U = 1.7 eV on Mn and 1.4 eV on Ti)", "starting_structure": "a calculated one from the Materials Project"}, "ground_state": {"method": "r²SCAN+U", "program": "dft", "energy_above_hull_meV_per_atom": 42, "band_gap_eV": 1.17, "magnetic_order": "antiferromagnetic"}, "notes_on_the_results": {"notes": ["With 2% less and more volume (steps of 0.02 in ln V), and the shape and atoms relaxed, in the same magnetic order, the pressure changes by +2.53 and −2.25 GPa, which is a bulk modulus of 120 GPa. Each 1% of volume changes a by 0.21%, b by 0.41% and c by 0.38%.", "The r²SCAN+U gap changes by −61 meV when squeezed and by +96 meV when stretched. Those make no single slope. The squeezed side alone gives a dE/d ln V of 3.07 eV and the stretched side 4.79, and neither counts as a result.", "The least direct gap changes by −68 meV when squeezed and by +98 meV when stretched. Those make no single slope. The squeezed side alone gives a dE/d ln V of 3.38 eV and the stretched side 4.92, and neither counts as a result.", "The integral of the spin density's size, which is 0.54 μB per atom, changes by −0.14% when squeezed and by +0.14% when stretched, so d ln m/d ln V is 0.07."]}, "run_times": {"this_property": ["r²SCAN+U relaxation in a fixed cell, 9 runs (36 atoms, 100 k-points, spin-polarised): from 90 s (1 step) to 3.7 min (6 steps) on 16 vCPUs, summing to 26 min.", "r²SCAN+U single point with band energies, 3 runs (36 atoms, 100 k-points, bands at 26 k-points, spin-polarised): 71 to 91 s each on 16 vCPUs (AMD EPYC), summing to 4.0 min.", "Together these used 8.0 vCPU-hours."]}}